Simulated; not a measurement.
{"formula": "YCuAg2", "space_group": "Cmcm", "property": "electric field gradients and quadrupole couplings", "method": {"name": "r²SCAN", "program": "dft", "known_error": "In our tests on 74 crystals, 83 quadrupole couplings of various elements lay typically 10% from the measured ones, and within 25% four times in five, though small ones can be far off."}, "notes": ["The gradients are for atoms at rest. Vzz is the tensor's principal value of largest size. A coupling is the size of eQVzz/h, for the isotope's tabulated quadrupole moment Q (Stone, IAEA, INDC(NDS)-0833, 2021)."], "caution": "Some of these results are doubtful; see the notes after them.", "values": {"sites": {"Y": {"Vzz_1e21_V_per_m2": 4.43, "asymmetry": 0.34}, "Cu": {"Vzz_1e21_V_per_m2": 5.64, "asymmetry": 0.23, "Vzz_axis": "along b (towards a neighbouring Y)", "isotope": "63Cu", "quadrupole_coupling_size_MHz": 30.0, "highest_NQR_line_MHz": 15.1}, "Ag": {"Vzz_1e21_V_per_m2": -5.45, "asymmetry": 0.63}}}, "structure": {"cell": {"a": 4.07, "b": 9.775, "c": 7.593}, "sites": [["Y", "4c", 0, 0.062, 0.25], ["Cu", "4c", 0, 0.771, 0.25], ["Ag", "8f", 0, 0.3585, 0.0564]], "relaxed_in": "r²SCAN", "starting_structure": "a calculated one from the Alexandria database"}, "ground_state": {"method": "r²SCAN", "program": "dft", "energy_above_hull_meV_per_atom": 31, "magnetic_order": "none"}, "notes_on_the_results": {"notes": ["By Löwdin's projections, Cu's d orbitals hold 9.77 electrons, and dxy + dx²−y² − (dxz + dyz)/2 − dz² is +0.03, with z along the axis of Vzz. These counts move charge from anions to cations, so they compare only between sites with like neighbours, and to about 0.03 electron. A positive imbalance makes Vzz more positive, but uneven p orbitals, which aren't counted, often outweigh it.", "At Y and Ag, a coarser mesh of k-points may change the gradient by up to a quarter, or by 0.04 × 10²¹ V/m² where it is small."]}, "run_times": {"this_property": ["r²SCAN single point with electric field gradients, 2 runs (8 atoms): 16 s (1,344 k-points) and 21 s (2,880 k-points) on 16 vCPUs (AMD EPYC).", "r²SCAN single point (8 atoms, 600 k-points): 32 s on 4 vCPUs (AMD EPYC).", "Together these used 12 vCPU-minutes."]}}